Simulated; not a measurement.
{"material": "amorphous B₅₁C₄₉ at 1.772 g/cm³", "nominal_atomic_percent": {"B": 51.0, "C": 49.0}, "how_its_cells_were_made": "Learned potentials (NEPs) cooled 6 melts of about 100 atoms (starting temperature 3000 to 3500 K) at 6.6 to 7.6 K/ps, at the stated density. Of several coolings of each, the amorphous one of lowest energy was annealed by the learned potential PET-MAD. The amorphous ones were 6 from NEP89. VASP, in r²SCAN+rVV10 without spin, then relaxed each glass's atoms at 0 K. Springs hindered gas molecules from forming while it was hot. The density is an input. So fast a quench leaves far more dangling bonds than a real film has, and the composition may really crystallise or unmix.", "cell": "Number 6 of 6. One cell's values scatter about the glass's.", "atoms_in_the_cell": {"B": 52, "C": 50}, "structure": {"method": "A learned potential's quench, last relaxed in r²SCAN+rVV10 by our DFT code.", "cubic_cell_side_angstrom": 10.29, "positions_angstrom": {"B": [[9.38, 1.4, 9.16], [0.94, 1.17, 2.79], [0.22, 3.4, 10.24], [7.09, 7.9, 5.84], [6.75, 6.57, 2.73], [2.06, 4.5, 1.19], [7.35, 4.22, 2.83], [8.94, 8.45, 0.28], [9.71, 8.27, 5.52], [7.92, 9.18, 1.82], [0.29, 7.78, 0.38], [2.65, 0.06, 1.29], [9.8, 8.28, 2.1], [0.22, 1.34, 4.57], [8.8, 2.49, 3.72], [8.38, 7.92, 3.11], [9.77, 4.85, 2.08], [8.39, 9.68, 7.49], [2.29, 0.79, 9.03], [8.51, 2.12, 7.82], [0.02, 2.22, 7.87], [6.94, 7.71, 1.69], [9.66, 6.62, 2.83], [0.84, 6.63, 3.8], [4.65, 9.93, 9.92], [2.73, 2.33, 5.29], [1.79, 2.16, 7.96], [0.65, 0.02, 9.63], [4.9, 1.57, 0.65], [8.3, 6.47, 4.01], [6.95, 0.53, 9.44], [0.43, 9.57, 2.78], [1.39, 6.65, 6.36], [5.74, 5.83, 4.53], [4.86, 0.74, 2.32], [6.45, 1.24, 1.79], [4.72, 8.47, 7.35], [4.13, 4.67, 2.77], [2.58, 0.58, 3.63], [9.46, 6.78, 1.1], [8.56, 2.74, 1.23], [2.11, 9.15, 6.79], [2.09, 2.4, 9.83], [0.25, 8.37, 8.11], [7.57, 3.56, 8.07], [3.27, 7.06, 5.58], [0.61, 1.61, 1.13], [4.8, 3.51, 4.91], [7.17, 8.61, 0.24], [7.85, 6.97, 0.29], [0.52, 6.01, 10.25], [1.45, 4.61, 8.24]], "C": [[0.96, 5.97, 8.78], [7.65, 0.35, 2.38], [0.75, 9.82, 7.18], [0.81, 6.96, 7.79], [4.42, 4.97, 4.28], [0.96, 3.26, 8.86], [2.89, 3.34, 0.47], [4.12, 2.25, 4.43], [2.69, 5.13, 2.44], [2.16, 5.79, 3.55], [0.07, 8.85, 9.63], [9.37, 2.37, 5.18], [7.72, 4.75, 8.98], [8.15, 0.65, 8.45], [1.69, 0.82, 0.26], [2.41, 2.95, 6.68], [3.09, 5.66, 4.73], [9.89, 0.38, 3.54], [4.03, 1.18, 3.57], [0.47, 4.68, 0.85], [6.13, 9.4, 9.48], [0.79, 7.6, 5.04], [8.83, 3.65, 2.56], [6.32, 3.47, 1.92], [7.16, 8.76, 7.2], [5.8, 7.02, 5.53], [1.68, 1.51, 4.51], [2.07, 8.04, 5.66], [9.74, 9.25, 6.79], [7.69, 5.78, 9.66], [6.42, 3.52, 7.11], [2.28, 5.42, 5.97], [5.65, 3.46, 6.16], [4.17, 2.96, 0.92], [8.33, 7.81, 4.85], [0.8, 0.69, 8.14], [3.51, 10.12, 8.78], [4.94, 3.77, 1.81], [7.09, 5.49, 3.73], [8.57, 0.94, 3.21], [6.39, 1.62, 0.15], [3.45, 9.32, 7.65], [6.08, 8.79, 8.07], [1.9, 9.99, 2.6], [2.22, 4.32, 6.91], [9.39, 2.37, 6.51], [4.19, 0.09, 1.08], [7.04, 2.65, 0.95], [9.64, 2.14, 0.32], [4.66, 7.42, 6.18]]}}, "density": {"method": "It's an input.", "g_per_cm3": 1.77}, "pressure": {"method": "The static pressure at that density, in r²SCAN+rVV10 by our DFT code.", "known_error": "It was within 1.5 GPa of VASP's in 19 films. It depends on the quench, and isn't a prediction of a deposited film's stress.", "gpa": -5.5}, "thermal_conductivity": {"method": "Calculated by the harmonic theory of Allen and Feldman, in r²SCAN+rVV10 without spin, by our plane-wave PAW DFT code. That relaxed the cell's atoms again at its volume, to 0.003 eV/Å, and found its force constants by perturbation theory, at 500 eV and the k-point (¼, ¼, ¼). They were interpolated to 4×4×4 wavevectors. The long-ranged forces of the Born charges are left out in this cell, where the filled and empty levels at that k-point, which may be a defect's, lie within 0.5 eV, and the levels there are smeared by 0.05 eV. A mode's diffusivity sums its couplings to the others by the heat flux, and we gave that sum's delta function a Gaussian's standard deviation of 2.2 meV, which is four spacings of the lower half of the modes. The modes have Bose–Einstein statistics, and the structure is frozen at every temperature. Anharmonicity, the long free paths of sound waves, any electrons' heat and a film's interfaces are left out.", "known_error": "It failed its check, and can read far too low. For 17 films of silicon nitride, silicon and carbon at room temperature, it gave a median 0.7 of the measured value, and 0.4 to 1.0 for eight in ten. It told them apart no better than one constant does. Hydrogenated silicon came out at a third of the measured value, and a bulk diamond-like carbon at under a tenth. Three carbon films read 0.8 to 1.5 at room temperature, and 0.4 to 0.9 at 100 K.", "cautions": ["Some of these results are doubtful; see the notes after them."], "at_300_k_w_per_m_k": 1.42, "along_x_y_and_z_at_300_k_w_per_m_k": [1.55, 1.23, 1.47], "by_temperature_w_per_m_k": {"100 K": 0.394, "150 K": 0.69, "200 K": 0.973, "250 K": 1.22, "300 K": 1.42, "400 K": 1.7, "500 K": 1.88, "600 K": 1.99}, "notes_on_the_results": {"cautions": ["In this cell, halving or doubling the Gaussian changes the value at 100 K by 14%."]}}, "notes_on_the_results": {"remarks": ["The cells that count have small voids, as 3% of their volume lies over 2.5 Å from any atom."]}, "run_times": ["r²SCAN+rVV10 relaxation, perturbation theory and Allen–Feldman sums in our DFT code (102 atoms): 339 s on 16 vCPUs (AMD EPYC)."]}